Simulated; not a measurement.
{"material": "amorphous Si₀.₇Zr₀.₃O₂ on monolayer MoS₂", "family": "amorphous insulators on monolayer channels", "design": {"channel": "MoS2", "host": "Si", "guest": "Zr", "share": 0.3, "nitrogen": 0}, "what": "one periodic stack of amorphous Si₀.₇Zr₀.₃O₂ and monolayer MoS₂, with two interfaces", "formula": "Mo12Zr12H8O84S24Si28", "method": "A stack is periodic, with one perfect trigonal prismatic sheet of 12 formula units between the two faces of a film of the insulator. The film was melted and quenched alone by the learned potential PET-MAD, with every mass set to 25 u, and four hydrogens on each face, which extra anions balance (two H₂O in an oxide). Restraints kept it within 21 Å, the anions apart, and each hydrogen on an anion near its face. That potential, with D3's dispersion, laid the sheet on the film and set the stack's height. Then r²SCAN+rVV10 relaxed its atoms for up to about eight steps at Γ, and r²SCAN at one other k-point lined up the sheet and the film's middle by the potentials at their atoms. The insulator's edges are medians over 6 cells of the glass alone, which PET-MAD quenched and r²SCAN relaxed. They are from PBE0 with 1/ε∞ of exact exchange, in one snapshot of PET-MAD's zero-point and 300 K vibrations. The sheet is cut from the 2H crystal, as r²SCAN+rVV10 relaxes that. Its edges are the free sheet's in HSE06, each moved as spin–orbit coupling moves r²SCAN's. The code is our DFT code, but for the crystal, the spin–orbit shifts and the glass's ε∞, which are VASP's.", "check_against_measurements": {"summary": "This method failed its check, against 20 barriers for holes by photoemission on MoS₂ and WS₂ of one or more layers. A change of insulator was 1.31 eV off (root mean square), where 0.5 was allowed and predicting no change gives 1.28. The values were 1.0 eV off, and the worst, one each of TiO₂ and ZnO, 2.5 eV. Three changes of channel on silica were 0.95 eV off, against 0.57. Six conduction edges by internal photoemission were from 0.4 eV too low to 1.4 eV too high. These figures are from before hydrogen was tethered to the anions in the melt. The channel's gap, which the barrier for electrons subtracts, is unchecked, as are the density, the permittivity and the bonds.", "properties": {}}, "caveats": ["The barriers rest on the dipoles of the film's faces, which the potential and the assumed amount of hydrogen set, and the standard errors leave that out. The potential feels no long-range field, and nothing keeps a film unpolarised. So a stack's barriers are for the film's middle, between faces whose own can differ by 2 eV. An insulator that is grown on a sheet may meet it quite differently, and its screening of the sheet's gap isn't included.", "A stack has a gap if r²SCAN gives it over 0.3 eV at its one k-point. The others are averaged in, and the mean is unsound if they are the majority.", "By our own rule, a cell is partly crystallised if its cations' strongest Bragg peak is over half a perfect crystal's. Glassy ones have 0.15 to 0.4 of it, and some lie between.", "The hybrid's gaps of these glasses can miss those of real films by about 2 eV either way. Silica's is 9.9 eV against a measured 8.9 (Afanas'ev and Stesmans, 2000).", "The quick quench leaves defects in some films, such as molecules of water, or silicon with under four anions."], "against_photoemission": "This very pair wasn't compared. In the check's SiO₂ on monolayer MoS₂, the insulator's conduction edge over the channel's valence edge is 1.41 eV above one group's measured value. In the check's SiO₂ on multilayer MoS₂, the insulator's conduction edge over the channel's valence edge is 0.97 eV above one group's measured value. This design may miss by another amount.", "this_stack": {"electron_barrier_ev": 3.287, "hole_barrier_ev": 2.819, "r2scan_gap_at_one_k_point_ev": 2.134}, "mean_of_all_stacks": {"electron_barrier_ev": 2.705, "hole_barrier_ev": 3.397, "percent_with_a_gap": 100.0}, "partly_crystallised": false, "strongest_bragg_peak_of_the_cations": 0.195, "closest_pair_across_without_hydrogen": {"atoms": "S–O", "angstrom": 3.06}, "hydrogens_on_no_anion": 0, "oxygens_with_two_or_more_hydrogens": 1, "silicons_with_under_four_anions": 0, "quench_ps": 14.1, "structure_from_learned_potential": {"lattice_angstrom": [[11.0, 0.0, 0.0], [-5.5, 9.526, 0.0], [0.0, 0.0, 29.004]], "sites_fractional": [["Mo", 0.1728, 0.6649, 0.0568], ["S", 0.8397, 0.333, 0.0023], ["S", 0.8374, 0.3309, 0.1095], ["Mo", 0.3384, 0.9972, 0.0555], ["S", 0.0067, 0.6639, 0.0035], ["S", 0.0049, 0.665, 0.1101], ["Mo", 0.1715, 0.1649, 0.0556], ["S", 0.8372, 0.8308, 0.0027], ["S", 0.8375, 0.8322, 0.1094], ["Mo", 0.3376, 0.4974, 0.0564], ["S", 0.0053, 0.1667, 0.0023], ["S", 0.0049, 0.165, 0.1093], ["Mo", 0.5042, 0.8309, 0.0559], ["S", 0.172, 0.4988, 0.003], ["S", 0.1717, 0.4982, 0.1101], ["Mo", 0.5039, 0.3307, 0.0557], ["S", 0.1707, 0.9966, 0.0021], ["S", 0.1722, 0.9982, 0.1091], ["Mo", 0.6702, 0.664, 0.0563], ["S", 0.338, 0.3319, 0.0024], ["S", 0.338, 0.3306, 0.1095], ["Mo", 0.8383, 0.9992, 0.0555], ["S", 0.5037, 0.6627, 0.003], ["S", 0.504, 0.6648, 0.1098], ["Mo", 0.6714, 0.1657, 0.0551], ["S", 0.3374, 0.8299, 0.0023], ["S", 0.3395, 0.8329, 0.1098], ["Mo", 0.8383, 0.4979, 0.0563], ["S", 0.5038, 0.1646, 0.0018], ["S", 0.5044, 0.1643, 0.1089], ["Mo", 0.0046, 0.8306, 0.0561], ["S", 0.6716, 0.4983, 0.0026], ["S", 0.6701, 0.4972, 0.1096], ["Mo", 0.0054, 0.3322, 0.0562], ["S", 0.6712, 0.998, 0.0018], ["S", 0.672, 0.0009, 0.1083], ["Si", 0.8975, 0.4977, 0.3117], ["O", 0.4731, 0.1317, 0.5855], ["O", 0.8471, 0.2123, 0.6702], ["O", 0.0238, 0.0397, 0.9021], ["Si", 0.4534, 0.6641, 0.7381], ["O", 0.1374, 0.7585, 0.7125], ["Zr", 0.0486, 0.884, 0.8822], ["O", 0.2755, 0.1098, 0.3542], ["O", 0.9644, 0.1154, 0.3484], ["Si", 0.3234, 0.0984, 0.7469], ["O", 0.6216, 0.7107, 0.2609], ["Zr", 0.9389, 0.6634, 0.6968], ["O", 0.749, 0.9503, 0.6593], ["O", 0.8512, 0.3298, 0.3118], ["O", 0.3553, 0.4713, 0.4266], ["Zr", 0.8653, 0.1205, 0.6069], ["O", 0.2729, 0.817, 0.7921], ["O", 0.3446, 0.0849, 0.8022], ["O", 0.6017, 0.3502, 0.5016], ["O", 0.3709, 0.6463, 0.5209], ["Si", 0.2112, 0.9442, 0.3692], ["Si", 0.7254, 0.7284, 0.4543], ["O", 0.6704, 0.0167, 0.7499], ["O", 0.5959, 0.7251, 0.7077], ["O", 0.0202, 0.0825, 0.6393], ["O", 0.6714, 0.6212, 0.4982], ["O", 0.0586, 0.5852, 0.2952], ["O", 0.7163, 0.1104, 0.3845], ["O", 0.1644, 0.2275, 0.4219], ["Si", 0.4445, 0.8124, 0.5152], ["Si", 0.8159, 0.2138, 0.4251], ["Si", 0.3767, 0.3725, 0.7008], ["O", 0.4945, 0.4397, 0.6607], ["O", 0.4797, 0.7041, 0.7918], ["O", 0.6681, 0.0742, 0.5995], ["O", 0.5362, 0.7751, 0.9033], ["O", 0.4072, 0.3697, 0.2988], ["O", 0.8178, 0.127, 0.4694], ["O", 0.3717, 0.6722, 0.3688], ["O", 0.4926, 0.9683, 0.8409], ["O", 0.9468, 0.6514, 0.6273], ["O", 0.7692, 0.5064, 0.2843], ["O", 0.6386, 0.6858, 0.6217], ["Si", 0.9256, 0.5393, 0.5883], ["O", 0.3807, 0.9963, 0.7253], ["Zr", 0.9912, 0.027, 0.7079], ["O", 0.0691, 0.5542, 0.5676], ["O", 0.5114, 0.1135, 0.4606], ["Zr", 0.6049, 0.8204, 0.8412], ["O", 0.5579, 0.4564, 0.5714], ["Si", 0.2879, 0.8227, 0.7358], ["O", 0.762, 0.3213, 0.4397], ["O", 0.2896, 0.5329, 0.279], ["O", 0.8625, 0.0386, 0.5468], ["Si", 0.7779, 0.9875, 0.4988], ["O", 0.3759, 0.4947, 0.7317], ["O", 0.3666, 0.8452, 0.4739], ["O", 0.4544, 0.9364, 0.6481], ["O", 0.8984, 0.5684, 0.3625], ["Si", 0.7091, 0.7868, 0.6663], ["Si", 0.5973, 0.8452, 0.2544], ["O", 0.3573, 0.5067, 0.6011], ["O", 0.2558, 0.9557, 0.4228], ["O", 0.7238, 0.9887, 0.2774], ["O", 0.5893, 0.7189, 0.4284], ["O", 0.1499, 0.3861, 0.4949], ["Si", 0.2477, 0.3512, 0.4633], ["Si", 0.8426, 0.7739, 0.7928], ["O", 0.8788, 0.4632, 0.7003], ["Zr", 0.8059, 0.1353, 0.3238], ["O", 0.823, 0.8884, 0.4713], ["Si", 0.1611, 0.2343, 0.6247], ["O", 0.8655, 0.8118, 0.6801], ["Zr", 0.383, 0.2039, 0.5435], ["O", 0.0779, 0.3027, 0.5983], ["O", 0.6373, 0.2361, 0.6798], ["O", 0.9195, 0.705, 0.9105], ["O", 0.2878, 0.0249, 0.51], ["O", 0.2669, 0.8626, 0.3383], ["O", 0.367, 0.7394, 0.7194], ["O", 0.8396, 0.6628, 0.7573], ["O", 0.6119, 0.8932, 0.5078], ["O", 0.2023, 0.3438, 0.3456], ["O", 0.1589, 0.0322, 0.7318], ["Si", 0.3343, 0.947, 0.8281], ["O", 0.7887, 0.7256, 0.337], ["Si", 0.4969, 0.0035, 0.5969], ["O", 0.2613, 0.2089, 0.5923], ["Si", 0.5081, 0.5256, 0.613], ["Si", 0.8014, 0.3332, 0.6659], ["Zr", 0.2764, 0.6998, 0.3091], ["O", 0.7747, 0.0179, 0.8301], ["O", 0.9774, 0.304, 0.4041], ["O", 0.1533, 0.2593, 0.2566], ["Si", 0.6017, 0.2794, 0.4506], ["O", 0.9538, 0.1484, 0.7508], ["Si", 0.4582, 0.6147, 0.3958], ["O", 0.5959, 0.8703, 0.1987], ["Si", 0.0698, 0.2425, 0.3804], ["Si", 0.2654, 0.3831, 0.2903], ["O", 0.9945, 0.8572, 0.818], ["Zr", 0.6381, 0.578, 0.3009], ["Si", 0.3506, 0.9817, 0.4667], ["O", 0.7237, 0.7314, 0.8322], ["O", 0.3342, 0.304, 0.4945], ["O", 0.4172, 0.8751, 0.5619], ["O", 0.4551, 0.8228, 0.2764], ["Zr", 0.2078, 0.495, 0.5541], ["O", 0.0406, 0.8561, 0.3699], ["Zr", 0.6246, 0.0504, 0.6853], ["O", 0.528, 0.3204, 0.4105], ["O", 0.2453, 0.9177, 0.8744], ["O", 0.4005, 0.2611, 0.731], ["O", 0.8326, 0.8983, 0.7614], ["Si", 0.8086, 0.0353, 0.7756], ["O", 0.5199, 0.5386, 0.3616], ["O", 0.8279, 0.5446, 0.5466], ["O", 0.8355, 0.3817, 0.6119], ["Zr", 0.3756, 0.3094, 0.371], ["O", 0.8218, 0.688, 0.4239], ["O", 0.2199, 0.7823, 0.2401], ["O", 0.2207, 0.2853, 0.677], ["Si", 0.6739, 0.5023, 0.5291], ["Si", 0.893, 0.7113, 0.3731], ["H", 0.1194, 0.2939, 0.2323], ["H", 0.1246, 0.7582, 0.2469], ["H", 0.2771, 0.883, 0.2393], ["H", 0.681, 0.8879, 0.1837], ["H", 0.4703, 0.7663, 0.9265], ["H", 0.8201, 0.6458, 0.9139], ["H", 0.9682, 0.0773, 0.89], ["H", 0.5586, 0.0568, 0.8545]]}, "structure_after_r2scan": {"lattice_angstrom": [[11.0, 0.0, 0.0], [-5.5, 9.526, 0.0], [0.0, 0.0, 29.004]], "sites_fractional": [["Mo", 0.1969, 0.6602, 0.0608], ["S", 0.8641, 0.3274, 0.0069], ["S", 0.8627, 0.3266, 0.1145], ["Mo", 0.3633, 0.9931, 0.0599], ["S", 0.0309, 0.6597, 0.0071], ["S", 0.0301, 0.6602, 0.1147], ["Mo", 0.1963, 0.16, 0.0604], ["S", 0.8631, 0.8268, 0.0068], ["S", 0.8635, 0.827, 0.1146], ["Mo", 0.3627, 0.4927, 0.0611], ["S", 0.03, 0.1613, 0.0069], ["S", 0.0304, 0.1599, 0.1147], ["Mo", 0.5295, 0.8268, 0.0605], ["S", 0.1966, 0.4932, 0.0071], ["S", 0.1966, 0.4936, 0.115], ["Mo", 0.5299, 0.3267, 0.0605], ["S", 0.1955, 0.9927, 0.0064], ["S", 0.1972, 0.9932, 0.114], ["Mo", 0.697, 0.6602, 0.0608], ["S", 0.363, 0.3269, 0.0068], ["S", 0.3632, 0.3257, 0.1146], ["Mo", 0.8642, 0.9938, 0.0605], ["S", 0.5292, 0.6586, 0.0075], ["S", 0.5302, 0.6604, 0.1146], ["Mo", 0.6966, 0.1605, 0.0603], ["S", 0.363, 0.8257, 0.0063], ["S", 0.3629, 0.8276, 0.1142], ["Mo", 0.8636, 0.4938, 0.0607], ["S", 0.5303, 0.1606, 0.0063], ["S", 0.5293, 0.1593, 0.1141], ["Mo", 0.0296, 0.8262, 0.0606], ["S", 0.6973, 0.4939, 0.0068], ["S", 0.6964, 0.4932, 0.1145], ["Mo", 0.03, 0.3268, 0.061], ["S", 0.697, 0.9934, 0.0066], ["S", 0.6978, 0.9945, 0.1137], ["Si", 0.8767, 0.4988, 0.311], ["O", 0.4756, 0.1336, 0.5805], ["O", 0.8469, 0.2172, 0.6653], ["O", 0.0524, 0.044, 0.9081], ["Si", 0.4592, 0.6671, 0.7379], ["O", 0.1472, 0.759, 0.708], ["Zr", 0.0645, 0.8868, 0.8824], ["O", 0.2447, 0.1037, 0.3528], ["O", 0.9412, 0.1169, 0.3453], ["Si", 0.3262, 0.1014, 0.7454], ["O", 0.6033, 0.7175, 0.2591], ["Zr", 0.9466, 0.6688, 0.6947], ["O", 0.7511, 0.9522, 0.6585], ["O", 0.827, 0.3297, 0.3115], ["O", 0.337, 0.4582, 0.4256], ["Zr", 0.8634, 0.1166, 0.6046], ["O", 0.2743, 0.8199, 0.7894], ["O", 0.35, 0.0889, 0.8006], ["O", 0.5948, 0.3751, 0.4969], ["O", 0.3583, 0.6456, 0.5167], ["Si", 0.1864, 0.9417, 0.3703], ["Si", 0.7068, 0.7315, 0.4539], ["O", 0.6747, 0.0185, 0.7467], ["O", 0.6041, 0.7248, 0.7089], ["O", 0.0216, 0.0803, 0.6358], ["O", 0.6666, 0.6445, 0.5024], ["O", 0.0387, 0.5833, 0.2954], ["O", 0.6942, 0.1052, 0.3832], ["O", 0.1372, 0.22, 0.4193], ["Si", 0.4365, 0.8129, 0.5131], ["Si", 0.7942, 0.2119, 0.423], ["Si", 0.374, 0.3741, 0.6992], ["O", 0.4908, 0.4419, 0.6591], ["O", 0.4842, 0.7038, 0.7918], ["O", 0.6648, 0.0704, 0.5982], ["O", 0.5614, 0.786, 0.9035], ["O", 0.3841, 0.3645, 0.2981], ["O", 0.7974, 0.1309, 0.4687], ["O", 0.339, 0.6601, 0.3736], ["O", 0.5038, 0.9745, 0.8348], ["O", 0.9475, 0.6577, 0.6253], ["O", 0.7503, 0.5111, 0.2834], ["O", 0.6355, 0.6902, 0.6216], ["Si", 0.9198, 0.5447, 0.5858], ["O", 0.3861, 0.0015, 0.7237], ["Zr", 0.997, 0.0307, 0.7052], ["O", 0.0618, 0.554, 0.5651], ["O", 0.4809, 0.1308, 0.4712], ["Zr", 0.6137, 0.8274, 0.8399], ["O", 0.5555, 0.464, 0.5709], ["Si", 0.2952, 0.8275, 0.7333], ["O", 0.737, 0.3162, 0.4374], ["O", 0.282, 0.5406, 0.2799], ["O", 0.859, 0.0413, 0.5431], ["Si", 0.7684, 0.9913, 0.496], ["O", 0.373, 0.4973, 0.7298], ["O", 0.3657, 0.8557, 0.472], ["O", 0.4506, 0.9417, 0.6463], ["O", 0.8757, 0.5665, 0.3621], ["Si", 0.7117, 0.789, 0.666], ["Si", 0.5697, 0.8473, 0.2573], ["O", 0.3549, 0.5151, 0.5999], ["O", 0.2489, 0.9651, 0.4222], ["O", 0.7088, 0.9969, 0.2709], ["O", 0.5646, 0.7125, 0.4295], ["O", 0.1391, 0.377, 0.4957], ["Si", 0.2271, 0.3367, 0.4615], ["Si", 0.8558, 0.785, 0.7921], ["O", 0.8786, 0.4668, 0.6975], ["Zr", 0.7801, 0.1336, 0.3213], ["O", 0.8103, 0.8969, 0.4643], ["Si", 0.1612, 0.2339, 0.6218], ["O", 0.8687, 0.8144, 0.6784], ["Zr", 0.3747, 0.1929, 0.5382], ["O", 0.0758, 0.3019, 0.5967], ["O", 0.6366, 0.2375, 0.6779], ["O", 0.9371, 0.7071, 0.911], ["O", 0.2544, 0.0018, 0.5134], ["O", 0.2368, 0.8561, 0.3391], ["O", 0.3816, 0.7502, 0.7182], ["O", 0.8587, 0.6755, 0.7569], ["O", 0.6043, 0.8913, 0.5074], ["O", 0.1808, 0.3447, 0.3442], ["O", 0.1614, 0.0309, 0.7302], ["Si", 0.3432, 0.9506, 0.8253], ["O", 0.7691, 0.7276, 0.3373], ["Si", 0.494, 0.0034, 0.5945], ["O", 0.2662, 0.2171, 0.589], ["Si", 0.5043, 0.5304, 0.6121], ["Si", 0.7994, 0.3373, 0.6628], ["Zr", 0.2558, 0.6959, 0.3136], ["O", 0.7813, 0.025, 0.8268], ["O", 0.9559, 0.3042, 0.4024], ["O", 0.1332, 0.2687, 0.2548], ["Si", 0.582, 0.2867, 0.4497], ["O", 0.9577, 0.1538, 0.7462], ["Si", 0.4351, 0.6072, 0.3967], ["O", 0.517, 0.8592, 0.2051], ["Si", 0.0466, 0.242, 0.378], ["Si", 0.2473, 0.3864, 0.2895], ["O", 0.0054, 0.8713, 0.8188], ["Zr", 0.6196, 0.5842, 0.2998], ["Si", 0.329, 0.9796, 0.4687], ["O", 0.7333, 0.7399, 0.8301], ["O", 0.3138, 0.2808, 0.4886], ["O", 0.4102, 0.8712, 0.561], ["O", 0.4495, 0.83, 0.292], ["Zr", 0.2016, 0.4957, 0.5529], ["O", 0.0167, 0.8521, 0.376], ["Zr", 0.6244, 0.0523, 0.6825], ["O", 0.5072, 0.3124, 0.4064], ["O", 0.2591, 0.9184, 0.8728], ["O", 0.3996, 0.2646, 0.7299], ["O", 0.8429, 0.9061, 0.7596], ["Si", 0.8145, 0.0412, 0.7724], ["O", 0.4976, 0.5391, 0.3598], ["O", 0.8235, 0.554, 0.5444], ["O", 0.8254, 0.388, 0.6091], ["Zr", 0.3519, 0.3035, 0.3689], ["O", 0.7905, 0.6745, 0.424], ["O", 0.2311, 0.7556, 0.2368], ["O", 0.2183, 0.2829, 0.6749], ["Si", 0.6694, 0.5175, 0.5284], ["Si", 0.8688, 0.7073, 0.3741], ["H", 0.1048, 0.3067, 0.2299], ["H", 0.1388, 0.7473, 0.2348], ["H", 0.3045, 0.8469, 0.2247], ["H", 0.5901, 0.893, 0.1819], ["H", 0.5054, 0.7411, 0.9302], ["H", 0.8376, 0.6514, 0.9171], ["H", 0.0095, 0.0998, 0.9017], ["H", 0.5814, 0.0697, 0.8355]]}, "definitions": "The barrier for holes is the channel's valence edge less the insulator's, and that for electrons is the insulator's conduction edge less the channel's. By our own rule, the glass's valence edge passes over one filled level for every 20 anions, which in oxides usually puts it 0.2 to 0.7 eV under the highest, and with nitrogen can put it further. Its conduction edge passes over up to as many empty levels that are spread over fewer than ten atoms.", "run_times": ["r²SCAN and HSE06 on the channel in our DFT code, 2 runs (3 to 12 atoms): 8 to 30 s each on 16 vCPUs (AMD EPYC, Intel Xeon).", "melt, quench and vibrations of the glass with PET-MAD, 6 runs (111 atoms): 1,100 to 2,789 s each on 4 vCPUs (AMD EPYC, Intel Xeon).", "r²SCAN relaxation of the glass in our DFT code, 6 runs (111 atoms): 137 to 367 s each on 16 vCPUs (AMD EPYC, Intel Xeon).", "levels of the glass in our DFT code, once with HSE06 and twice with dielectric-dependent PBE0, 6 runs (111 atoms): 236 to 490 s each on 16 vCPUs (AMD EPYC, Intel Xeon).", "melt and quench of the film with PET-MAD, 16 runs (132 atoms): 725 to 1,643 s each on 4 vCPUs (AMD EPYC, Intel Xeon).", "relaxation of the sheet on the film with PET-MAD and D3, 16 runs (168 atoms): 582 to 965 s each on 4 vCPUs (AMD EPYC).", "r²SCAN+rVV10 relaxation of the stack in our DFT code, 16 runs (168 atoms): 53 to 144 s each on 16 vCPUs (AMD EPYC, Intel Xeon)."]}